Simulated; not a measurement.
{"formula": "CaNiF4", "space_group": "C2/c", "property": "a calculation that gave no result", "of": {"calculation": "magnetocrystalline anisotropy", "settings": {"functional": "r2SCAN", "self-consistent": false}}, "method": {"name": "magnetocrystalline anisotropy, for the crystal as relaxed in r²SCAN+U (U = 2.4 eV on Ni)", "program": "dft"}, "notes": ["The remaining notes are on the crystal's structure and ground state.", "In our tests on five chlorides and bromides, the gap in r²SCAN with a U was up to 1.5 eV too narrow. We have tested no fluoride, whose gap may be several eV too narrow.", "r²SCAN+U can choose the wrong magnetic order, or give one to a crystal that really has none."], "structure": {"cell": {"a": 11.335, "b": 5.244, "c": 5.328, "beta": 112.24}, "sites": [["Ca", "4e", 0, 0.2404, 0.25], ["Ni", "4c", 0.25, 0.25, 0], ["F", "8f", 0.1068, 0.4321, 0.0047], ["F", "8f", 0.1486, 0.0441, 0.6514]], "relaxed_in": "r²SCAN+U (U = 2.4 eV on Ni)", "starting_structure": "a calculated one from the Alexandria database"}, "ground_state": {"method": "r²SCAN+U", "program": "dft", "energy_above_hull_meV_per_atom": 73, "magnetic_order": "antiferromagnetic"}, "notes_on_the_results": {"notes": ["The anisotropy is not settled, since the spins' response to spin–orbit coupling comes out unstable. An unstable response may be the method's fault, or the calculated collinear order may be no minimum."]}, "run_times": {"this_calculation": ["r²SCAN single point with force-theorem magnetic anisotropy, stopped by an error, 3 runs (24 atoms, 36 k-points, spin-polarised): 19 to 72 s each on 16 vCPUs, summing to 2.3 min."]}}